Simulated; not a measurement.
{"step": "AlH(CH3)2* → AlH(CH3)* + CH3*", "covered_by": "CH3*, 5 in the cell, or 5.3 a nm²", "face": "NiAl(110)", "about": "Part of a network of reactions for the thermal atomic layer deposition of NiAl on itself. The slab was cut from the crystal at rev-vdW-DF2's lattice (a = 2.881 Å), and is 6.2 Å thick, with its lowest 50% of atoms held and Al and Ni outermost. In rev-vdW-DF2 it had the lowest surface energy of 8 endings of 5 low-index faces that aren't polar, each in its smallest cell, at chemical potentials midway between those of the film's equilibria with its two neighbouring solids. In rev-vdW-DF2's tests of this slab with Cl, CO and an adatom, a finer k-mesh than the energies' moved an energy of adsorption by up to 0.02 eV (1.2%), a wider cell (where the site was the same) by 0.01 eV (1.1%), and more held layers by 0.04 eV (2.9%), where the percentages are of those energies' mean size.", "method": "Plane-wave PAW DFT in our DFT code. rev-vdW-DF2 made the structures and vibrations, from starts that learned potentials proposed, and r²SCAN+rVV10, optB88-vdW and RPBE are single points on those structures. optB88-vdW is close kin to rev-vdW-DF2, so their agreement shows little. RPBE has no dispersion, so it binds large fragments too weakly, to the slab and to each other. A star marks what is adsorbed. Energies are electronic, with no zero-point energy unless they say so. PET-MAD ran with D3 dispersion. The slab is Al32Ni32, with its lowest 32 atoms held, in a cell of 0.94 nm² by 22.5 Å, with a dipole correction. Its k-mesh is 2×2 shifted for structures and 3×3 for energies, which are extrapolated from a Gaussian smearing of 0.2 eV. Each energy had a search for lower electronic states. rev-vdW-DF2's also tested for a magnet, and the other methods have spin only where it found one. In a bond or a structure the slab's atoms are marked (s) and the layer's (l), and z is from the slab's highest atom under the layer alone. Atoms count as bonded within 1.22 times the sum of their covalent radii plus 0.1 Å, and hollows of different stacking aren't told apart. Wavenumbers are with the slab held still, so by the reduced mass the stretch of a bond to one of its atoms is too low, by up to about half where that atom is much the lighter. The layer is held still too, so the stretch of a heavy atom's bond to one of its light atoms can be several times too low. The layer's copies are spectators, and whatever the equation names is added to them. Every structure has that same count, which stay whole on the slab but are arranged anew, and its energy is taken against the layer alone, as its own search arranged it, which needn't be the lowest way. What is added can squeeze the spectators into the rest of a small cell, which can cost more than on a wide face at this coverage. Only a metal atom that is added, bare or in a complex, may bond to spectators, and not if one of its ligands is their like. Any other bond to one counts as another species, and so as another step. Whether such a layer would form, or last at a process's temperature, isn't tested here. Each reactant and product is at its lowest found, in a cell of its own with the whole layer. But AlH(CH3)2* was sought by landing the free molecule, so a lower form may lie behind a barrier. A path may pass through such a form, and the values still count from the given one.", "the_layer_alone_in_rev-vdW-DF2": {"copies_by_their_bonds": {"C to 1 Al and 2 Ni": 2, "C to 1 Al": 2, "C to 1 Al and 1 Ni": 1}}, "search": "The learned potential PET-MAD began 18 scans and 40 guesses with the bonds half made, tried tops in 64 further arrangements of the spectators, and refined the lowest. DFT tried 3 of its lowest paths, and a lower one may exist. Moves between sites, of the spectators too, are taken to be faster than the step.", "known_errors": ["Against 15 barriers of small molecules on Ru, Rh, Ir and NiAl, derived from measurements (three are those of functionals that match molecular beams, one of them RPBE), the mean absolute error was 0.41 eV (46% of the mean size) in rev-vdW-DF2, 0.50 (55%) in r²SCAN+rVV10, 0.35 (39%) in optB88-vdW and 0.16 (18%) in RPBE. On average rev-vdW-DF2 put the 7 from the gas 0.56 eV (77%) too low, the 5 splittings on the surface 0.29 eV (31%) too low and the 3 recombinations 0.28 eV (22%) too high. In rev-vdW-DF2, 29 differences between them of over 0.2 eV (0.87 on average) were 58% off, and 86% had the right sign. So rev-vdW-DF2 missed our pass mark (0.2 eV and 25%, with differences under 50% off and 85% right in sign). RPBE met it. Trends between faces are barely tested. No measured case had a halogen, a precursor or a large ligand, or was on Mo or a silicide.", "In all 26 whole reactions that were checked against tabulated enthalpies (of metal halides, carbonyls and RuO₄), all four methods put the way from the gaseous precursor to the film too far uphill, by a mean 1.6 to 1.9 eV a molecule (47% to 57% of the mean size). Their spread doesn't show this error, and how it's shared among the steps is unknown.", "That check is of clean faces. Among spectators only two values were checked, water's binding among O on Ru and CO's barrier to burning among O on Rh (with 0.44 of a layer, against the measured 0.5), and the mean absolute error was 0.18 eV (20% of the mean size) in rev-vdW-DF2, 0.33 (37%) in r²SCAN+rVV10, 0.18 (21%) in optB88-vdW and 0.27 (30%) in RPBE. These are too few for a pass.", "A lower arrangement may exist. A fragment that is no step's reactant has seldom had such a start.", "Of 161 random states and tops on covered faces, a search twice as long from another seed found one lower by over 0.1 eV for 29 (18%), by 1.12 eV at most, and only a higher one for 25. It found one for 1 of the 2 that had none.", "In 14 random cases with no spin in the narrower cells, VASP's r²SCAN+rVV10 gave the saddles' heights over their two ends within 0.008 eV of this program's on average (1.0% of their mean size), and 0.04 eV at worst."], "outcome": "The top is a saddle that was converged on DFT's forces, with a negative curvature along its mode. DFT relaxations from its two sides gave the structures before and after it. Those could stop at 0.05 eV/Å, so either may be a shelf and no true minimum.", "top_above_the_reactants_eV": {"covered": {"rev-vdW-DF2": 0.55, "r²SCAN+rVV10": 0.58, "optB88-vdW": 0.55, "RPBE": 0.62, "range": "0.07 eV, 12% of their mean size (0.03 eV without RPBE)"}, "clean": {"rev-vdW-DF2": 0.39, "r²SCAN+rVV10": 0.31, "optB88-vdW": 0.43, "RPBE": 0.53}}, "top_above_the_free_molecule_eV": {"covered": {"rev-vdW-DF2": -1.41, "r²SCAN+rVV10": -1.69, "optB88-vdW": -1.39, "RPBE": -0.29, "range": "1.40 eV, 117% of their mean size (0.30 eV without RPBE)", "signs": "agree"}, "clean": {"rev-vdW-DF2": -1.4, "r²SCAN+rVV10": -1.78, "optB88-vdW": -1.29, "RPBE": -0.54}}, "top_above_the_products_eV": {"covered": {"rev-vdW-DF2": 0.23, "r²SCAN+rVV10": 0.38, "optB88-vdW": 0.13, "RPBE": 0.27, "range": "0.25 eV, 99% of their mean size (0.25 eV without RPBE)"}, "clean": {"rev-vdW-DF2": 0.11, "r²SCAN+rVV10": 0.2, "optB88-vdW": 0.04, "RPBE": 0.13}}, "reaction_energy_eV": {"covered": {"rev-vdW-DF2": 0.32, "r²SCAN+rVV10": 0.19, "optB88-vdW": 0.42, "RPBE": 0.35, "range": "0.23 eV, 72% of their mean size (0.23 eV without RPBE)", "signs": "agree"}, "clean": {"rev-vdW-DF2": 0.28, "r²SCAN+rVV10": 0.11, "optB88-vdW": 0.39, "RPBE": 0.39}}, "rise_of_the_top_from_the_clean_face_eV": {"rev-vdW-DF2": -0.01, "r²SCAN+rVV10": 0.09, "optB88-vdW": -0.1, "RPBE": 0.25, "range": "0.35 eV, 311% of their mean size (0.19 eV without RPBE)", "signs": "differ"}, "entrance": "PET-MAD pressed the molecule through the layer onto the slab and lifted it off in several ways, and DFT relaxed only the highest point of the lowest one or two, with the height of its centre held and springs that keep its bonds from stretching far, which can raise it. A point whose layer then moved by over 0.8 Å is passed over, so the easiest way in may be lower. It lay 4.4 Å from the slab, and at -0.45 eV against the free molecule in rev-vdW-DF2. So no clear barrier over the gas was seen, but the potential may hide one further in.", "rates": {"about": "By transition-state theory, at kT/h over the highest in free energy of the top and the two sides, with no tunnelling, diffusion or count of equivalent paths. Where two fragments meet, a constant is per site, and is to be multiplied by both coverages. The adsorbate's atoms vibrate harmonically on a rigid slab, with imaginary modes and those under 50 cm⁻¹ raised to that, which understates the entropy of what is loosely bound. They leave out the layer's own vibrations and the entropy of its arrangements.", "°C": [200, 300, 400], "forward": {"rev-vdW-DF2_zero_point_change_to_the_top_eV": -0.01, "rev-vdW-DF2_prefactor_over_the_top_at_300_°C_per_s": "3.3e+12", "log10_rate_constant_per_s": {"rev-vdW-DF2": [6.8, 7.8, 8.5], "r²SCAN+rVV10": [6.5, 7.5, 8.3], "optB88-vdW": [6.8, 7.8, 8.5], "RPBE": [6.0, 7.2, 8.0], "range": [0.8, 0.6, 0.5], "range_without_RPBE": [0.3, 0.3, 0.2]}}, "backward": {"rev-vdW-DF2_zero_point_change_to_the_top_eV": 0.02, "rev-vdW-DF2_prefactor_over_the_top_at_300_°C_per_s": "1.8e+12", "log10_rate_constant_per_s": {"rev-vdW-DF2": [9.7, 10.1, 10.4], "r²SCAN+rVV10": [8.0, 8.7, 9.3], "optB88-vdW": [10.6, 10.9, 11.1], "RPBE": [9.3, 9.8, 10.2], "range": [2.6, 2.2, 1.8], "range_without_RPBE": [2.6, 2.2, 1.8]}}, "from_the_gas": {"about": "Of an ideal gas that is trapped at every collision, and then either leaves or takes this step, on 15 sites a nm². It assumes a free way to where the path begins, which may be a ready hole in the layer, so the real chance may be orders of magnitude lower.", "collisions_per_site_and_s_at_10_Pa": [11000.0, 9600.0, 8900.0], "log10_chance_per_collision_if_the_way_in_is_free": {"rev-vdW-DF2": [0.0, 0.0, 0.0], "r²SCAN+rVV10": [0.0, 0.0, 0.0], "optB88-vdW": [0.0, 0.0, 0.0], "RPBE": [-3.2, -3.6, -3.8], "range": [3.2, 3.6, 3.8], "range_without_RPBE": [0.0, 0.0, 0.0]}}}, "in_rev-vdW-DF2": {"apart": {"AlH(CH3)2*": "Al to 2 Al and 2 Ni; H to 1 Ni", "AlH(CH3)*": "Al to 2 Al and 2 Ni; H to 1 Ni", "CH3*": "C to 1 Al and 2 Ni"}, "along_the_path": {"before": {"eV_against_the_top_on_the_structures_mesh": -0.56, "parting_Al1–C6_Å": 2.0, "bonded": "Al to 2 Al and 2 Ni; H to 1 Ni"}, "top": {"eV_against_the_top_on_the_structures_mesh": 0.0, "parting_Al1–C6_Å": 2.94, "bonded": "Al to 2 Al and 2 Ni; C to 1 Al; H to 1 Ni"}, "after": {"eV_against_the_top_on_the_structures_mesh": -0.02, "parting_Al1–C6_Å": 3.17, "bonded": "Al to 2 Al and 2 Ni; C to 1 Al and 1 Ni; H to 1 Ni"}}, "at_the_top": {"bonds_to_the_slab_Å": {"Al1–Ni(s)": [2.32, 2.41], "Al1–Al(s)": [2.77, 2.81], "C6–Al(s)": [2.1], "H10–Ni(s)": [1.55]}, "own_bonds_Å": {"Al1–C2": 1.96, "Al1–H10": 1.83}, "bader_charge_e": 0.0, "bader_charges_e": {"Al1": 1.87, "C2": -0.72, "C6": -0.67}, "work_function_eV": {"the_layer_alone": 4.12, "with_it": 4.08}, "wavenumbers_cm-1": "44i 82 99 102 160 170 185 240 251 385 441 538 607 625 642 651 991 1173 1174 1345 1378 1396 1396 1683 2756 2920 2928 2984 3001 3012", "to_the_nearest_spectators_Å": ["H7–H(l) 1.97", "H9–H(l) 2.05", "H9–H(l) 2.15"], "structure_Å": "Al1 0.00 0.00 1.51; C2 0.01 -0.27 3.45; H3 0.96 -0.71 3.77; H4 -0.80 -0.95 3.77; H5 -0.11 0.68 3.99; C6 -2.53 1.49 1.71; H7 -3.62 1.71 1.61; H8 -2.49 0.55 2.29; H9 -2.14 2.30 2.34; H10 1.02 1.49 1.22; Al(s) -1.61 1.50 -0.18; Al(s) 1.81 -0.96 -0.41; Ni(s) 0.87 1.31 -0.31; Ni(s) -0.70 -0.92 -0.49; H(l) -5.36 1.31 2.44; H(l) -0.39 3.36 2.58; H(l) -2.23 4.34 1.64"}}, "run_times": ["a search for a fragment's layers with the learned potential PET-MAD (128 atoms): 3,520 s on 16 vCPUs (AMD EPYC).", "anneals by molecular dynamics, and relaxations with a learned potential, and not DFT (84 atoms): 90 s on one shared H100.", "relaxations with a learned potential, and not DFT (84 atoms): 2 s on one shared H100.", "rev-vdW-DF2 relaxation of a slab in our DFT code, 5 runs (84 atoms): 40 to 129 s each on 16 vCPUs (AMD EPYC, Intel Xeon).", "rev-vdW-DF2 single point on a slab in our DFT code, with a search for lower electronic states, 3 runs (84 to 94 atoms): 45 to 356 s each on 16 vCPUs (AMD EPYC, Intel Xeon).", "a search for a fragment's poses with the learned potential PET-MAD (74 atoms): 594 s on 16 vCPUs (AMD EPYC).", "a search for a step's saddles with the learned potential PET-MAD, 2 runs (74 to 94 atoms): 321 to 1,496 s each on 16 vCPUs (AMD EPYC, Intel Xeon).", "a search for a fragment's poses among spectators with the learned potential PET-MAD (94 atoms): 973 s on 16 vCPUs (Intel Xeon).", "rev-vdW-DF2 search for a saddle and its ends in our DFT code, with the learned potential PET-MAD choosing the steps (94 atoms): 1,040 s on 16 vCPUs (Intel Xeon).", "r²SCAN+rVV10 single point on a slab in our DFT code, with a search for lower electronic states, 2 runs (84 to 94 atoms): 67 to 216 s each on 16 vCPUs (AMD EPYC, Intel Xeon).", "optB88-vdW single point on a slab in our DFT code, with a search for lower electronic states, 2 runs (84 to 94 atoms): 35 to 83 s each on 16 vCPUs (AMD EPYC, Intel Xeon).", "RPBE single point on a slab in our DFT code, with a search for lower electronic states, 2 runs (84 to 94 atoms): 24 to 84 s each on 16 vCPUs (AMD EPYC, Intel Xeon).", "rev-vdW-DF2 force constants of an adsorbate by finite differences in our DFT code, 2 runs (94 atoms): 417 to 787 s each on 16 vCPUs (Intel Xeon)."]}